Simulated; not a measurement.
{"formula": "Ba3Au2Ge2", "space_group": "Immm", "property": "Mössbauer parameters", "of": {"nucleus": "197Au"}, "method": {"name": "r²SCAN", "program": "dft", "known_error": "Those of linear gold(I) were 11 to 38% too small, and those of square-planar gold(III) up to 1.9 mm/s off, most of all where the measured one is near zero."}, "notes": ["Spin–orbit coupling is left out, which can move the gradients at and beside Au. In our tests it moved some heavy elements' by next to nothing, and Bi's in Bi₂Se₃ by over half.", "The line was fitted to shifts from −1.47 to +2.45 mm/s, so one outside that range may be further off."], "structure": {"cell": {"a": 4.582, "b": 4.696, "c": 20.677}, "sites": [["Ba", "2a", 0, 0, 0], ["Ba", "4j", 0.5, 0, 0.3202], ["Au", "4j", 0.5, 0, 0.1408], ["Ge", "4i", 0, 0, 0.4424]], "relaxed_in": "r²SCAN", "starting_structure": "a calculated one from the Alexandria database"}, "values": {"sites": {"Au": {"isomer_shift_mm_per_s": null, "quadrupole_splitting_mm_per_s": 3.45, "Vzz_1e21_V_per_m2": 31.4, "asymmetry": 0.46, "Vzz_axis": "along a"}}}, "ground_state": {"method": "r²SCAN", "program": "dft", "energy_above_hull_meV_per_atom": 83, "magnetic_order": "none"}, "notes_on_the_results": {"notes": ["The parameters are for atoms at rest. Velocities are for the γ ray of 77.3 keV. The splitting has the sign of eQVzz, for the ground level's tabulated quadrupole moment Q of +547 mb (Stone, IAEA, INDC(NDS)-0833, 2021).", "At Au the isomer shift comes out as +6.17 mm/s.", "By Löwdin's projections in the DFT code, Au's d orbitals hold 9.68 electrons, and dxy + dx²−y² − (dxz + dyz)/2 − dz² is −0.01, with z along the axis of Vzz. These counts move charge from anions to cations, so they compare only between sites with like neighbours, and to about 0.03 electron. A positive imbalance makes Vzz more positive, but uneven p orbitals, which aren't counted, often outweigh it.", "The isomer shift is against a source in Pt, from the density at the nucleus by a straight line that is fitted to the measured shifts of 12 sites. It misses those by nearly a fifth of their range, so the shift isn't given as a value."]}, "run_times": {"this_property": ["r²SCAN single point with electric field gradients (7 atoms, 1,944 k-points): 2.2 min on 4 vCPUs (Intel Xeon).", "r²SCAN single point with electric field gradients on a coarser k-mesh as a check (7 atoms, 945 k-points): 78 s on 4 vCPUs (Intel Xeon).", "r²SCAN single point (7 atoms, 432 k-points): 28 s on 4 vCPUs (AMD EPYC).", "Together these used 16 vCPU-minutes."]}}